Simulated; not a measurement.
{"formula": "TaNi2Ir", "space_group": "Cmcm", "property": "electric field gradients and quadrupole couplings", "method": {"name": "r²SCAN", "program": "our DFT code", "known_error": "These runs use's own PAW data, which differ from the ground state's."}, "notes": ["The gradients are for atoms at rest. Vzz is the tensor's principal value of largest size. A coupling is the size of eQVzz/h, for the isotope's tabulated quadrupole moment Q (Stone, IAEA, INDC(NDS)-0833, 2021).", "Spin–orbit coupling is left out, which can move the gradients at and beside Ta and Ir. In our tests it moved some heavy elements' by next to nothing, and Bi's in Bi₂Se₃ by over half."], "caution": "Some of these results are doubtful; see the notes after them.", "structure": {"cell": {"a": 5.304, "b": 9.164, "c": 4.283}, "sites": [["Ta", "4c", 0, 0.1675, 0.25], ["Ni", "8g", 0.2496, 0.4219, 0.25], ["Ir", "4c", 0, 0.6612, 0.25]], "relaxed_in": "r²SCAN", "starting_structure": "a calculated one from the Open Quantum Materials Database"}, "values": {"sites": {"Ta": {"Vzz_1e21_V_per_m2": -6.37, "asymmetry": 0.11, "isotope": "181Ta", "quadrupole_coupling_size_MHz": 489, "highest_NQR_line_MHz": 105}, "Ni": {"Vzz_1e21_V_per_m2": 1.66, "asymmetry": 0.76, "isotope": "61Ni", "quadrupole_coupling_size_MHz": 6.51, "highest_NQR_line_MHz": 3.56}, "Ir": {"Vzz_1e21_V_per_m2": 12.8, "asymmetry": 0.85, "Vzz_axis": "along a (towards a neighbouring Ta)", "isotope": "191Ir", "quadrupole_coupling_size_MHz": 253, "highest_NQR_line_MHz": 141}}}, "ground_state": {"method": "r²SCAN", "program": "our DFT code", "energy_above_hull_meV_per_atom": 0, "magnetic_order": "none"}, "notes_on_the_results": {"notes": ["By Löwdin's projections in our DFT code, Ir's d orbitals hold 8.04 electrons, and dxy + dx²−y² − (dxz + dyz)/2 − dz² is +0.01, with z along the axis of Vzz. These counts move charge from anions to cations, so they compare only between sites with like neighbours, and to about 0.03 electron. A positive imbalance makes Vzz more positive, but uneven p orbitals, which aren't counted, often outweigh it.", "The gradient at Ir is less sure than the known error says.", "The gradient at Ni is less sure than the known error says. In our repeats of gradients over 0.3 × 10²¹ V/m² that passed our other checks, our DFT code's and VASP's sizes differed by over a quarter at 17 of 48 sites of Ni, against 4% of the sites of most other elements.", "At Ta and Ni, a coarser mesh of k-points may change the gradient by up to a quarter, or by 0.04 × 10²¹ V/m² where it is small.", "Where the asymmetry is near 1, Vzz's sign and axis say little."]}, "run_times": {"this_property": ["Our DFT code, r²SCAN single point with electric field gradients (8 atoms, 4,096 k-points): 4.3 min on 4 vCPUs (Intel Xeon).", "Our DFT code, r²SCAN single point with electric field gradients on a coarser k-mesh as a check (8 atoms, 1,872 k-points): 80 s on 4 vCPUs (Intel Xeon).", "Our DFT code, r²SCAN single point (8 atoms, 864 k-points): 38 s on 4 vCPUs (AMD EPYC).", "Together these used 25 vCPU-minutes."]}}